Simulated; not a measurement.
{"formula": "PbSe", "space_group": "Cmcm", "property": "dielectric response", "method": {"name": "r²SCAN perturbation theory for the field, and r²SCAN+rVV10 finite displacements for the vibrations, at 0 K", "program": "dft", "known_error": "In our tests of r²SCAN on salts of Pb or Bi, without spin–orbit coupling, the electronic permittivity was typically 26% too low where it was over 10 (6 crystals)."}, "notes": ["The indices and the reflectance, at normal incidence, hold well below the gap and above the vibrations, and the polarisability is by Clausius and Mossotti's relation. A single permittivity is a mean over directions, and the single index and the reflectance follow from the mean electronic permittivity. The principal indices are listed lowest first, and the birefringence is their spread.", "Tensors have x along a and y in the plane of a and b, and a Born tensor is that of the atom at its site's listed position, with a row for each direction of the field.", "The listed frequencies are harmonic, at Γ and transverse, with each degenerate set given once. Stability away from Γ wasn't calculated.", "The remaining notes are on the crystal's structure and ground state.", "A real form can lie above another if it is made at high pressure or temperature. DFT can also misrank two forms, as r²SCAN puts rutile above anatase, and hcp Co above bcc.", "Without spin–orbit coupling, the gap in r²SCAN+rVV10 of a compound of Pb, Bi or Po can be far wider than the real one, as it is in PbTe and Bi₂Te₃.", "With spin–orbit coupling a gap in r²SCAN+rVV10 is usually too narrow, so it needn't be nearer the real one than the gap without."], "caution": "Some of these results are doubtful; see the notes after them.", "structure": {"cell": {"a": 4.276, "b": 11.997, "c": 4.432}, "sites": [["Pb", "4c", 0, 0.1284, 0.25], ["Se", "4c", 0, 0.3624, 0.25]], "relaxed_in": "r²SCAN+rVV10", "starting_structure": "a calculated one from the Materials Project"}, "values": {"static_permittivity": null, "electronic_permittivity": 15.2, "ionic_permittivity": null, "refractive_index": 3.9, "principal_refractive_indices": [3.311, 4.09, 4.223], "birefringence": 0.912, "reflectance_below_the_gap": 0.35, "electronic_polarisability_Å3_per_formula_unit": 11.2, "static_permittivity_tensor": null, "electronic_permittivity_tensor": [[16.7, 0, 0], [0, 11.0, 0], [0, 0, 17.8]], "born_charges_e": [{"site": "Pb", "mean": 4.28, "tensor": [[4.83, 0, 0], [0, 2.91, 0], [0, 0, 5.11]]}, {"site": "Se", "mean": -4.28, "tensor": [[-4.83, 0, 0], [0, -2.91, 0], [0, 0, -5.11]]}], "infrared_active_frequencies_cm-1": [19, 43, 132], "permittivity_that_each_adds": null, "other_optical_frequencies_cm-1": [28, 39, 58, 94, 98, 144], "highest_polar_longitudinal_frequency_cm-1": 171}, "measured": ["Measured on PbSe (rock-salt, Fm-3m): electronic permittivity 25.2.", "Measured on PbSe (cubic, Fm-3m): electronic permittivity 24.", "Measured on PbSe (Fm-3m): electronic permittivity 22.9 (298 K).", "Measured on PbSe (rock-salt, Fm-3m): refractive index 4.85 (near infrared).", "Measured on PbSe (Fm-3m): refractive index 4.65 (at 1240 nm).", "Measured on PbSe (Fm-3m): refractive index 4.69 (extrapolated to infinite wavelength).", "Measured on PbSe (NaCl type, Fm-3m): zone-centre LO phonon 133 cm⁻¹ (300 K)."], "ground_state": {"method": "r²SCAN+rVV10", "program": "dft", "energy_above_hull_meV_per_atom": 35, "magnetic_order": "none"}, "notes_on_the_results": {"notes": ["Light that passes straight through the layers has indices of 4.090 and 4.223, which differ by 0.133.", "The static permittivity is too unsure to count as a result. A polar vibration, at 19 cm⁻¹, is too near zero to tell whether the crystal would distort, since for such a vibration a real frequency under 20 cm⁻¹ can't be told from an imaginary one. As calculated, the static permittivity would be 206 along a, 18.3 along b and 1113 along c, with a mean of 446. The polar vibrations' mean frequency, weighted by what each adds and taken over inverse squares, is only roughly 20 cm⁻¹.", "The lowest optical vibration's kinetic energy is 72% Se and 28% Pb, and the highest one's 77% Se and 23% Pb.", "With so narrow a gap the electronic permittivity can be far off.", "The structure's symmetry forbids piezoelectricity.", "The remaining notes are on the crystal's structure and ground state.", "The crystal lies 35 meV per atom above another structure of this formula, a measured one (COD 9011360) in space group Fm-3m."]}, "run_times": {"this_property": ["r²SCAN+rVV10 finite-difference Γ-point phonons with their ground state, 2 runs (4 atoms): 50 s (200 k-points) and 55 s (864 k-points) on 16 vCPUs.", "r²SCAN DFPT permittivity and Born charges with their ground state (4 atoms, 200 k-points, 1,440-point k-mesh for the field's response in a reduced basis): 8.2 min on 4 vCPUs (Intel Xeon).", "Together these used 61 vCPU-minutes."]}}